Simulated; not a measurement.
{"formula": "V6C2N", "space_group": "P-31m", "property": "orbital make-up of the electronic states", "method": {"name": "r²SCAN, with Löwdin's projections of the states", "program": "our DFT code", "known_error": "In our tests on 61 crystals, our DFT code and VASP agreed within 0.05 eV on a centre and 1 point on a share nine times in ten, but another choice of orbitals often changes a share by 10 to 60% of itself, and typically moves a centre by 0.1 eV, or by 0.3 for an early metal's d and 0.7 for a metal's p."}, "notes": ["Our DFT code projects the states on free atoms' orbitals, made orthogonal by Löwdin's method, and our own script averages over energy, so counts and shares are approximate.", "A shell's centre is the mean energy of the middle 80% of its filled states, over all its element's atoms, and its marks are the means around their 10% and 90% points. Its count includes its share of the bonds, so a formally empty shell has one too.", "What a shell has below the lowest energy that is counted, as in the 2s bands of N, O and F, is left out, so its count can be short.", "Energies are from the Fermi level, and states are counted down to −12 eV. A shell may have gaps between its marks, so its centre is a mean and needn't be a level. Weight in a distant band can pull a mark far out, and the centre too.", "Densities of states are of both spins, and are converged to about 5%, except beside narrow peaks and in dips. Those at the Fermi level are averaged over about 0.1 eV, so beside a steep edge they take in its tail.", "The rest of the states lies in shells that aren't named, such as most elements' outer s, or in no orbital, as between the atoms. Most metals' empty p shells aren't projected on, so their neighbours' counts and shares take in part of that weight."], "structure": {"cell": {"a": 4.961, "c": 4.477}, "sites": [["V", "6k", 0.3403, 0, 0.2589], ["C", "2c", "1/3", "2/3", 0], ["N", "1b", 0, 0, 0.5]], "relaxed_in": "r²SCAN", "starting_structure": "a calculated one, made by putting other elements into a structure from the Materials Project or the Crystallography Open Database and relaxing it with the learned potential PET-OMat"}, "values": {"filled_shells": {"V 3d": {"electrons_per_atom": 3.8, "centre_eV": -2.24, "lower_mark_eV": -5.6, "upper_mark_eV": -0.5}, "C 2p": {"electrons_per_atom": 3.3, "centre_eV": -4.5, "lower_mark_eV": -6.0, "upper_mark_eV": -2.9}, "N 2p": {"electrons_per_atom": 4.1, "centre_eV": -6.02, "lower_mark_eV": -6.7, "upper_mark_eV": -4.1}}, "states_at_the_fermi_level_per_eV_per_atom": 0.46, "mean_states_per_eV_per_atom_in_ranges_from_the_fermi_level": {"−1.5 to 0 eV": 0.72, "−0.3 to 0 eV": 0.4, "0 to 0.3 eV": 0.48, "0 to 1.5 eV": 0.8}, "shares_at_the_fermi_level_percent": {"V 3d": 92, "C 2p": 2, "N 2p": 1, "the rest": 4}, "states_at_the_fermi_level_per_eV_per_atom_of_its_element": {"V 3d": 0.64, "C 2p": 0.045, "N 2p": 0.055}}, "ground_state": {"method": "r²SCAN", "program": "our DFT code", "energy_above_hull_meV_per_atom": 0, "magnetic_order": "none"}, "notes_on_the_results": {"notes": ["Within 1.5 eV of the Fermi level the density of states, per eV and atom and averaged over about 0.1 eV, is highest (1.25) at +1.10 eV. Within 1.5 eV of the Fermi level it is lowest (0.36) at −0.20 eV."]}, "run_times": {"this_property": ["Our DFT code, r²SCAN single point with density of states (9 atoms, 8×8×8 k-mesh, 15×15×15 k-mesh for the density of states): 12 s on 16 vCPUs (AMD EPYC)."]}}